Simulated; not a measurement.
{"formula": "TbNiSb", "space_group": "F-43m", "property": "Raman spectrum", "method": {"name": "harmonic modes at Γ, from force constants, Born charges and Raman tensors by perturbation theory in r²SCAN, with Placzek's formula for a powder's areas at 532 nm and 300 K, off resonance", "program": "Our DFT code, with our own scripts for the modes, their symmetries and their areas", "known_error": "In our tests on 40 insulators, half of 110 measured Raman lines were met within 1.4%, and nine in ten within 7%; the line of largest area was the one that is measured strongest in 8 of 10 crystals (whose spectra we took from memory), and no efficiency was set against a measured one."}, "notes": ["Strongest means of largest area. Widths aren't calculated, and a narrow line may stand taller.", "Our tests of these vibrations against measurement had no crystal with a partly filled 4f shell in the core.", "Stability away from Γ wasn't calculated.", "The values leave out spin–orbit coupling.", "The remaining notes are on the crystal's structure and ground state.", "Tb is calculated as trivalent, with its 4f electrons held in the core, so their moment and levels are left out. Its PAW file is pslibrary's, regenerated with an added f projector that was set by agreement with VASP.", "The ground state's values with spin–orbit coupling are our DFT code's without it, plus the changes that VASP finds in r²SCAN, since our DFT code can't add it with our PAW files that hold 4f electrons in the core."], "caution": "Some of these results are doubtful; see the notes after them.", "structure": {"cell": {"a": 6.333}, "sites": [["Tb", "4a", 0, 0, 0], ["Ni", "4c", 0.25, 0.25, 0.25], ["Sb", "4b", 0.5, 0.5, 0.5]], "relaxed_in": "r²SCAN", "starting_structure": "a measured one from the Crystallography Open Database"}, "values": {"lines_allowed_by_symmetry": 2, "strongest_line_cm-1": 172, "strongest_line_percent_of_area": 58, "strongest_line_efficiency_1e-9_per_cm_per_sr": 6600, "total_efficiency_1e-9_per_cm_per_sr": 11000, "lines": [{"frequency_cm-1": 161, "symmetry": "T2", "area_percent_of_strongest": 72, "kinetic_energy_and_motion": "Sb 64%, Tb 26%"}, {"frequency_cm-1": 172, "symmetry": "T2", "area_percent_of_strongest": 100, "kinetic_energy_and_motion": "Ni 72%, Tb 28%"}], "optical_modes_by_where_symmetry_allows_them": {"Raman and infrared": "2T2"}, "mean_electronic_permittivity": 16.94}, "ground_state": {"method": "r²SCAN", "program": "our DFT code", "energy_above_hull_meV_per_atom": 0, "magnetic_order_without_4f_moments": "none"}, "notes_on_the_results": {"notes": ["The line at 161 cm⁻¹ is 72% as strong as the strongest, so the calculation's error could make them change places.", "With a least direct gap of only 1.33 eV in r²SCAN, the Raman strengths are rough, and in our test a gap of 1.2 eV gave ZnO the wrong strongest line. They grow fast as a gap narrows, so any error in the gap shows in them, and a laser of 2.33 eV that is near the real gap, or above it, gives other strengths, by resonance.", "Polar modes are given at their transverse frequencies, with only the Raman area that is scattered within about 15 cm⁻¹ of those. Their longitudinal and oblique waves scatter at other frequencies, up to 186 cm⁻¹, and are left out of the lines, the total and the shares.", "The remaining notes are on the crystal's structure and ground state.", "Learned potentials relaxed some other structures of this formula and put them higher, and DFT didn't calculate them, so one may still be lower.", "Without spin–orbit coupling, a narrow gap in r²SCAN of a compound of Sb, Te, Hg or Tl can be too wide as well as too narrow."]}, "run_times": {"this_property": ["Our DFT code, r²SCAN DFPT Γ-point phonons, permittivity and Born charges with their ground state (3 atoms, 7×7×7 k-mesh, 10×10×10 non-uniform k-mesh for the field's response in a reduced basis): 3.6 min on 4 vCPUs (Intel Xeon).", "Our DFT code, r²SCAN DFPT Raman tensors and χ⁽²⁾ with their ground state (3 atoms, 5×5×5 k-mesh, 8×8×8 non-uniform k-mesh for the field's response in a reduced basis): 1.7 min on 16 vCPUs (AMD EPYC).", "Together these used 42 vCPU-minutes."]}}